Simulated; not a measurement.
{"formula": "Zr2ZnC", "space_group": "R-3m", "property": "optical response and colour of a metal", "method": {"name": "r²SCAN", "program": "dft", "known_error": "In our tests on 21 metals, its reflectance near 633 nm missed the measured one by 4 percentage points in the median, but by 19 to 28 in copper, TiN and AuAl₂, and in an earlier test by 38 in VN."}, "notes": ["The spectrum is that of independent particles, without local fields or spin–orbit coupling. The free electrons' damping isn't calculated, but taken as 0.1 eV. The transitions between bands are smeared by 0.1 eV, and their lifetimes, which would smooth peaks and dips, are left out.", "A reflectance is a flat surface's at normal incidence, and the colour is that of its mirror reflection in daylight. They and ε are means over polarisations. The film is free-standing and has that mean ε, and the sunlight is AM1.5G. The sphere is far smaller than the wavelength, and a value for a range is a mean over photon energy. The dip is the lowest clear local minimum from 390 to 750 nm, and its place is only rough.", "The lowest plasmon is taken as the first energy at which ε₁ rises through zero with an ε₂ under 2, or under 5 if that zero is sharp. The strongest peak of energy loss can lie far higher. Over 8 eV ε₁ often grazes zero, so the plasmon can be many eV wide, and another zero could have counted. Its energy hasn't been tested against measurement."], "values": {"unscreened_plasma_energy_of_free_electrons_eV": 3.75, "least_unscreened_plasma_energy_over_polarisations_eV": 2.89, "polarisation_of_plasmon_and_onset": "across c", "lowest_plasmon_eV": 15.81, "interband_onset_eV": null, "reflectance_percent": {"450 nm": 48, "550 nm": 37, "633 nm": 45, "650 nm": 45}, "permittivity_at_633_nm": {"ε1": 2.3, "ε2": 13}, "dip_in_reflectance": {"wavelength_nm": 540, "reflectance_percent": 37}, "interband_ε2": {"0.5 eV": 20, "0.75 eV": 27, "1 eV": 26, "1.25 eV": 30, "1.5 eV": 22, "2 eV": 13, "3 eV": 16, "5 eV": 9.1}, "colour_CIELAB": {"L*": 69, "a*": 9, "b*": -8, "C*": 12}, "sunlight_absorbed_by_an_opaque_piece_percent": 49, "daylight_through_a_10_nm_film_percent": 36, "width_of_hyperbolic_range_eV": 0.0, "absorption_of_a_small_sphere_in_water_um2_per_um3": {"400 to 700 nm": 14, "700 to 1350 nm": 6.1}, "mean_interband_ε2_from_800_to_2500_nm": 26}, "structure": {"cell": {"a": 3.322, "c": 20.945}, "sites": [["Zr", "6c", 0, 0, 0.2278], ["Zn", "3a", 0, 0, 0], ["C", "3b", 0, 0, 0.5]], "relaxed_in": "r²SCAN", "starting_structure": "a calculated one from the Alexandria database"}, "ground_state": {"method": "r²SCAN", "program": "dft", "energy_above_hull_meV_per_atom": 57, "magnetic_order": "none"}, "notes_on_the_results": {"notes": ["The free electrons' plasma energy is 3.75 eV (4.1 across c and 2.9 along c). The plasmon is given for light polarised across c, where the crystal conducts best. That polarisation's ε₁ first rises through zero at 0.83 eV, but with an ε₂ of 29 that is too damped to count as a plasmon. The lowest zero that is sharp, or has little loss, is the plasmon at 15.81 eV.", "Up to 8 eV, the mean ε₂ of the transitions between bands has local peaks of 33 at 1.3 eV, 19 at 2.8 eV and 7.5 at 6.5 eV. For light polarised across c, the ε₂ of the transitions between bands is already over 1 at 0.3 eV, the lowest energy that is looked at, so no onset is given. A clear window, in which it stays under 1 just above the plasmon, is looked for only where the plasmon lies under 5 eV.", "At 633 nm, by axis, ε is 3.8 + 13i across c and −0.66 + 15i along c. Depending on the polarisation, it reflects 42% across c and 49% along c, a contrast of 7 points.", "Between 0.5 and 5 eV, a small sphere of it in water absorbs with its most prominent peak at 2.13 eV, where its cross-section for each volume is 15 μm² per μm³ and ε is 1.6 + 9.9i for the polarisation that absorbs most. By 5 eV that cross-section has risen further, to 54. The sphere's plasmon needs ε₁ near −3.5 and a small ε₂.", "From 4.47 eV to 5.16 eV, ε₁ is negative for one polarisation and positive for another, and that is the widest of several such stretches. But to count as hyperbolic it has to be larger in size than ε₂ in both, and no such range is 0.05 eV wide. Within that stretch it comes nearest at 4.68 eV, where ε is −1.8 + 10i across c and 1.4 + 8.0i along c.", "The remaining notes are on the crystal's structure and ground state.", "Another structure of this formula, one from Alexandria in space group Cmcm, lies 45 meV per atom below the crystal."]}, "run_times": {"this_property": ["r²SCAN single point with independent-particle optics (4 atoms, 1,323 k-points, 52 bands, k·p interpolation between the k-points): 55 s on 4 vCPUs (Intel Xeon)."]}}